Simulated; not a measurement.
{"formula": "Ni2Si", "space_group": "P-62m", "property": "plasma frequency and Fermi velocity", "method": {"name": "r²SCAN", "program": "The DFT code and BoltzTraP2 26.3.1", "known_error": "In our tests on 28 metals, its plasma frequencies missed the measured ones by 13% in the median and were mostly too high, most of all in the magnets Fe and FeSn, at 1.7 and 2.6 times the measured."}, "notes": ["BoltzTraP2 interpolated the bands from 208 irreducible k-points. The sums over the Fermi surface are at 300 K, without spin–orbit coupling. The plasma frequency is Drude's, unscreened. All electrons are taken to have one mean free path λ, which isn't calculated. Correlations that make electrons heavier are left out."], "structure": {"cell": {"a": 6.357, "c": 2.757}, "sites": [["Ni", "3f", 0.3764, 0, 0], ["Ni", "3g", 0.714, 0, 0.5], ["Si", "1a", 0, 0, 0], ["Si", "2d", "1/3", "2/3", 0.5]], "relaxed_in": "r²SCAN", "starting_structure": "a calculated one from the Open Quantum Materials Database"}, "values": {"plasma_frequency_eV": 4.02, "rms_fermi_velocity_1e5_m_per_s": 4.69, "resistivity_times_mean_free_path_1e-16_ohm_m2": 14.8, "lowest_plasma_frequency_eV": 3.57, "highest_plasma_frequency_eV": 4.8, "resistivity_times_mean_free_path_along_best_axis_1e-16_ohm_m2": 9.53, "resistivity_times_mean_free_path_along_worst_axis_1e-16_ohm_m2": 20.4}, "measured": ["Measured on Ni2Si (Pnma): plasma energy 2.4 eV (optical)."], "ground_state": {"method": "r²SCAN", "program": "dft", "energy_above_hull_meV_per_atom": 0, "magnetic_order": "none"}, "notes_on_the_results": {"notes": ["The plasma frequency is 3.57 eV in the ab plane and 4.80 along c, with a root mean square of 4.02.", "The resistivity times λ is 20.4 × 10⁻¹⁶ Ω m² in the ab plane and 9.53 along c, with a harmonic mean of 14.8."]}, "run_times": {"this_property": ["r²SCAN single point with band energies, 2 runs (9 atoms, 504 k-points): 17 s (bands at 90 k-points) and 21 s (bands at 208 k-points) on 4 vCPUs (AMD EPYC).", "r²SCAN single point with band energies (9 atoms, 504 k-points, bands at 320 k-points): 13 s on 16 vCPUs (AMD EPYC).", "BoltzTraP2, band interpolation and Boltzmann transport, 2 runs (9 atoms): 6 s (6 bands, 90 irreducible k-points) and 6 s (7 bands, 208 irreducible k-points) on 4 vCPUs.", "Together these used 6.8 vCPU-minutes."]}}